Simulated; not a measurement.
{"step": "BH3* + Cl* → BH2* + HCl*", "covered_by": "Cl*, 10 in the cell, or 8.9 a nm²", "face": "Mo(110)", "about": "Part of a network of reactions for the thermal atomic layer deposition of Mo on itself. The slab was cut from the crystal at rev-vdW-DF2's lattice (a = 3.149 Å), and is 6.7 Å thick, with its lowest 50% of atoms held. In rev-vdW-DF2's tests of this slab with Cl, CO and an adatom, a finer k-mesh than the energies' moved an energy of adsorption by up to 0.03 eV (1.5%), a wider cell (where the site was the same) by 0.02 eV (0.8%), and more held layers by 0.02 eV (0.9%), where the percentages are of those energies' mean size. ", "method": "Plane-wave PAW DFT in our DFT code. rev-vdW-DF2 made the structures and vibrations, from starts that learned potentials proposed, and r²SCAN+rVV10, optB88-vdW and RPBE are single points on those structures. optB88-vdW is close kin to rev-vdW-DF2, so their agreement shows little. RPBE has no dispersion, so it binds large fragments too weakly, to the slab and to each other. A star marks what is adsorbed. Energies are electronic, with no zero-point energy unless they say so. PET-MAD ran with D3 dispersion. The slab is Mo64, with its lowest 32 atoms held, in a cell of 1.12 nm² by 22.5 Å, with a dipole correction. Its k-mesh is 2×2 shifted for structures and 3×3 for energies, which are extrapolated from a Gaussian smearing of 0.2 eV. Each energy had a search for lower electronic states. rev-vdW-DF2's also tested for a magnet, and the other methods have spin only where it found one. In a bond or a structure the slab's atoms are marked (s) and the layer's (l), and z is from the slab's highest atom under the layer alone. Atoms count as bonded within 1.22 times the sum of their covalent radii plus 0.1 Å, and hollows of different stacking aren't told apart. Wavenumbers are with the slab held still, so by the reduced mass the stretch of a bond to one of its atoms is too low, by up to about half where that atom is much the lighter. The layer is held still too, so the stretch of a heavy atom's bond to one of its light atoms can be several times too low. The layer's copies are spectators, and whatever the equation names is added to them. Every structure has that same count, which stay whole on the slab but are arranged anew, and its energy is taken against the layer alone, as its own search arranged it, which needn't be the lowest way. What is added can squeeze the spectators into the rest of a small cell, which can cost more than on a wide face at this coverage. Only a metal atom that is added, bare or in a complex, may bond to spectators, and not if one of its ligands is their like. Any other bond to one counts as another species, and so as another step. Whether such a layer would form, or last at a process's temperature, isn't tested here. Each reactant and product is at its lowest found, in a cell of its own with the whole layer.", "the_layer_alone_in_rev-vdW-DF2": {"copies_by_their_bonds": {"Cl to 3 Mo": 10}}, "search": "The learned potential PET-MAD began 18 scans and 40 guesses with the bonds half made, tried tops in 80 further arrangements of the spectators, and refined the lowest. DFT tried 1 of its lowest paths, and a lower one may exist. Moves between sites, of the spectators too, are taken to be faster than the step.", "known_errors": ["Against 15 barriers of small molecules on Ru, Rh, Ir and NiAl, derived from measurements (three are those of functionals that match molecular beams, one of them RPBE), the mean absolute error was 0.41 eV (46% of the mean size) in rev-vdW-DF2, 0.50 (55%) in r²SCAN+rVV10, 0.35 (39%) in optB88-vdW and 0.16 (18%) in RPBE. On average rev-vdW-DF2 put the 7 from the gas 0.56 eV (77%) too low, the 5 splittings on the surface 0.29 eV (31%) too low and the 3 recombinations 0.28 eV (22%) too high. In rev-vdW-DF2, 29 differences between them of over 0.2 eV (0.87 on average) were 58% off, and 86% had the right sign. So rev-vdW-DF2 missed our pass mark (0.2 eV and 25%, with differences under 50% off and 85% right in sign). RPBE met it. Trends between faces are barely tested. No measured case had a halogen, a precursor or a large ligand, or was on Mo or a silicide.", "That check is of clean faces. Among spectators only two values were checked, water's binding among O on Ru and CO's barrier to burning among O on Rh (with 0.44 of a layer, against the measured 0.5), and the mean absolute error was 0.18 eV (20% of the mean size) in rev-vdW-DF2, 0.33 (37%) in r²SCAN+rVV10, 0.18 (21%) in optB88-vdW and 0.27 (30%) in RPBE. These are too few for a pass.", "A lower arrangement may exist. A fragment that is no step's reactant has seldom had such a start.", "Of 161 random states and tops on covered faces, a search twice as long from another seed found one lower by over 0.1 eV for 29 (18%), by 1.12 eV at most, and only a higher one for 25. It found one for 1 of the 2 that had none.", "In 14 random cases with no spin in the narrower cells, VASP's r²SCAN+rVV10 gave the saddles' heights over their two ends within 0.008 eV of this program's on average (1.0% of their mean size), and 0.04 eV at worst."], "outcome": "The top is a saddle that was converged on DFT's forces, with a negative curvature along its mode. DFT relaxations from its two sides gave the structures before and after it. Those could stop at 0.05 eV/Å, so either may be a shelf and no true minimum.", "top_above_the_reactants_eV": {"covered": {"rev-vdW-DF2": 1.16, "r²SCAN+rVV10": 1.42, "optB88-vdW": 1.14, "RPBE": 0.82, "range": "0.60 eV, 53% of their mean size (0.28 eV without RPBE)"}}, "top_above_the_products_eV": {"covered": {"rev-vdW-DF2": 0.76, "r²SCAN+rVV10": 0.78, "optB88-vdW": 0.84, "RPBE": 1.23, "range": "0.47 eV, 52% of their mean size (0.08 eV without RPBE)"}}, "reaction_energy_eV": {"covered": {"rev-vdW-DF2": 0.41, "r²SCAN+rVV10": 0.64, "optB88-vdW": 0.3, "RPBE": -0.41, "range": "1.05 eV, 239% of their mean size (0.34 eV without RPBE)", "signs": "differ, but only by RPBE's"}, "clean": {"rev-vdW-DF2": 2.29, "r²SCAN+rVV10": 2.39, "optB88-vdW": 2.3, "RPBE": 2.07}}, "rates": {"about": "By transition-state theory, at kT/h over the highest in free energy of the top and the two sides, with no tunnelling, diffusion or count of equivalent paths. Where two fragments meet, a constant is per site, and is to be multiplied by both coverages. The adsorbate's atoms vibrate harmonically on a rigid slab, with imaginary modes and those under 50 cm⁻¹ raised to that, which understates the entropy of what is loosely bound. They leave out the layer's own vibrations and the entropy of its arrangements.", "°C": [200, 300, 400], "forward": {"rev-vdW-DF2_zero_point_change_to_the_top_eV": -0.14, "rev-vdW-DF2_prefactor_over_the_top_at_300_°C_per_s": "1.9e+13", "log10_rate_constant_per_s": {"rev-vdW-DF2": [2.3, 4.3, 5.7], "r²SCAN+rVV10": [-0.5, 2.0, 3.8], "optB88-vdW": [2.5, 4.5, 5.9], "RPBE": [6.0, 7.3, 8.3], "range": [6.5, 5.3, 4.5], "range_without_RPBE": [3.0, 2.5, 2.1]}}, "backward": {"rev-vdW-DF2_zero_point_change_to_the_top_eV": -0.07, "rev-vdW-DF2_prefactor_over_the_top_at_300_°C_per_s": "1.9e+11", "log10_rate_constant_per_s": {"rev-vdW-DF2": [4.0, 5.3, 6.1], "r²SCAN+rVV10": [3.8, 5.0, 6.0], "optB88-vdW": [3.2, 4.6, 5.5], "RPBE": [-1.0, 1.1, 2.6], "range": [5.0, 4.2, 3.5], "range_without_RPBE": [0.8, 0.7, 0.6]}}}, "in_rev-vdW-DF2": {"apart": {"BH3*": "B to 4 Mo; H to 1 Mo (×2)", "Cl*": "Cl to 3 Mo", "BH2*": "B to 4 Mo; H to 1 Mo", "HCl*": "it lies clear of the slab"}, "along_the_path": {"before": {"eV_against_the_top_on_the_structures_mesh": -1.17, "parting_B1–H2_Å": 1.28, "forming_H2–Cl5_Å": 2.36, "bonded": "B to 4 Mo; H to 2 Mo (×2); Cl to 3 Mo"}, "top": {"eV_against_the_top_on_the_structures_mesh": 0.0, "parting_B1–H2_Å": 1.73, "forming_H2–Cl5_Å": 1.58, "bonded": "B to 4 Mo; H to 2 Mo"}, "after": {"eV_against_the_top_on_the_structures_mesh": -0.45, "parting_B1–H2_Å": 2.56, "forming_H2–Cl5_Å": 1.3, "bonded": "B to 4 Mo; H to 2 Mo"}}, "at_the_top": {"bonds_to_the_slab_Å": {"B1–Mo(s)": [2.22, 2.32, 2.43, 2.57], "H4–Mo(s)": [1.89, 2.11]}, "own_bonds_Å": {"B1–H3": 1.21, "B1–H4": 1.28, "H2–Cl5": 1.58}, "bader_charge_e": -0.95, "bader_charges_e": {"B1": 0.41, "H2": 0.12, "H3": -0.51, "H4": -0.51, "Cl5": -0.46}, "work_function_eV": {"the_layer_alone": 4.63, "with_it": 4.87}, "wavenumbers_cm-1": "844i 99 117 175 343 434 473 522 565 741 892 918 1272 1946 2497", "to_the_nearest_spectators_Å": ["H4–Cl(l) 2.30", "H4–Cl(l) 2.58", "B1–Cl(l) 3.11"], "structure_Å": "B1 0.00 0.00 1.21; H2 0.56 -1.58 1.63; H3 -0.26 0.10 2.39; H4 1.24 0.32 1.17; Cl5 1.21 -2.62 2.62; Mo(s) -0.84 -1.35 -0.33; Mo(s) -1.66 1.21 -0.10; Mo(s) 1.80 -1.24 -0.14; Mo(s) 0.97 1.43 -0.33; Cl(l) 3.38 -0.37 1.70; Cl(l) 1.60 2.81 1.71; Cl(l) -1.98 -2.36 1.63"}}, "notes": ["HCl* is bound differently on the clean face (Cl to 1 Mo), so the two faces' values are of unlike states."], "doubts": ["Some of these results are doubtful; see the notes after them."], "notes_on_the_results": {"doubts": ["In rev-vdW-DF2 4 of 5 starts of HCl* on the clean face didn't stay as they were. The lowest of those became Cl* + H*, 2.54 eV below the given state, which may be short-lived."]}, "run_times": ["a search for a fragment's layers with the learned potential PET-MAD (80 atoms): 1,005 s on 16 vCPUs (AMD EPYC).", "anneals by molecular dynamics, and relaxations with a learned potential, and not DFT (74 atoms): 76 s on one shared H100.", "relaxations with a learned potential, and not DFT (74 atoms): 2 s on one shared H100.", "rev-vdW-DF2 relaxation of a slab in our DFT code, 5 runs (74 atoms): 46 to 238 s each on 16 vCPUs (AMD EPYC, Intel Xeon).", "rev-vdW-DF2 single point on a slab in our DFT code, with a search for lower electronic states, 3 runs (74 to 79 atoms): 24 to 2,274 s each on 16 vCPUs (AMD EPYC, Intel Xeon).", "a search for a fragment's poses with the learned potential PET-MAD (68 atoms): 85 s on 16 vCPUs (AMD EPYC).", "a search for a step's saddles with the learned potential PET-MAD, 2 runs (69 to 79 atoms): 508 to 994 s each on 16 vCPUs (AMD EPYC, Intel Xeon).", "a search for a fragment's poses among spectators with the learned potential PET-MAD (78 atoms): 204 s on 16 vCPUs (Intel Xeon).", "rev-vdW-DF2 search for a saddle and its ends in our DFT code, with the learned potential PET-MAD choosing the steps (79 atoms): 1,444 s on 16 vCPUs (Intel Xeon).", "r²SCAN+rVV10 single point on a slab in our DFT code, with a search for lower electronic states, 2 runs (74 to 79 atoms): 142 to 377 s each on 16 vCPUs (AMD EPYC, Intel Xeon).", "optB88-vdW single point on a slab in our DFT code, with a search for lower electronic states, 2 runs (74 to 79 atoms): 40 to 91 s each on 16 vCPUs (AMD EPYC).", "RPBE single point on a slab in our DFT code, with a search for lower electronic states, 2 runs (74 to 79 atoms): 28 to 64 s each on 16 vCPUs (AMD EPYC).", "rev-vdW-DF2 force constants of an adsorbate by finite differences in our DFT code (79 atoms): 1,649 s on 16 vCPUs (Intel Xeon)."]}